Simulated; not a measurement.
{"formula": "Tl3PbMn2Cl9", "space_group": "P-3m1", "property": "Bader charges", "method": {"name": "r²SCAN+U+rVV10 (U = 1.7 eV on Mn), with Bader's analysis of the density", "program": "our DFT code", "known_error": "In our tests on over 100 crystals, our DFT code's and VASP's mean charges of an element differed by 0.01 e in the median, and by about 0.3 e at most, in perchlorates, where our DFT code's match a calculation with all the electrons."}, "notes": ["A Bader charge is not an oxidation state: in a salt it's usually smaller, and in an alloy it also counts how the atoms share the space.", "Our own script averages the atoms' charges, and gives any maximum of the density on a bond between two like atoms of a non-metal or metalloid to those atoms.", "The values leave out spin–orbit coupling.", "The remaining notes are on the crystal's structure and ground state.", "In our tests on five chlorides and bromides, the gap in r²SCAN with a U was up to 1.5 eV too narrow.", "With spin–orbit coupling a gap in r²SCAN+U+rVV10 is usually too narrow, so it needn't be nearer the real one than the gap without.", "r²SCAN+U+rVV10 can choose the wrong magnetic order, or give one to a crystal that really has none."], "caution": "The crystal's structure or ground state is in some doubt; see the notes after the results.", "values": {"mean_charges_e": {"Tl": 0.8, "Pb": 1.35, "Mn": 1.46, "Cl": -0.74}, "mean_basin_volumes_Å3": {"Tl": 34.0, "Pb": 23.3, "Mn": 10.8, "Cl": 30.1}}, "structure": {"cell": {"a": 7.183, "c": 9.444}, "sites": [["Tl", "1a", 0, 0, 0], ["Tl", "2d", "1/3", "2/3", 0.27], ["Pb", "1b", 0, 0, 0.5], ["Mn", "2d", "1/3", "2/3", 0.8411], ["Cl", "3e", 0.5, 0, 0], ["Cl", "6i", 0.1688, 0.8312, 0.6984]], "relaxed_in": "r²SCAN+U+rVV10 (U = 1.7 eV on Mn)", "starting_structure": "a calculated one from the Alexandria database"}, "ground_state": {"method": "r²SCAN+U+rVV10", "program": "our DFT code", "energy_above_hull_meV_per_atom": 57, "magnetic_order": "antiferromagnetic"}, "notes_on_the_results": {"notes": ["The remaining notes are on the crystal's structure and ground state.", "In rougher runs, whose k-points may differ, another magnetic order lies only 2.5 meV per Mn above the one that is given, and has a gap in r²SCAN+U+rVV10 that is about 0.5 eV narrower."]}, "run_times": {"this_property": ["Our DFT code, r²SCAN+U+rVV10 single point with Bader charges (15 atoms, 108 k-points, spin-polarised): 91 s on 16 vCPUs (Intel Xeon)."]}}